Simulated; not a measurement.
{"formula": "AlCrO2Cl2", "space_group": "Pmm2", "property": "orbital make-up of the electronic states", "method": {"name": "r²SCAN+U+rVV10 (U = 1 eV on Cr), with Löwdin's projections of the states", "program": "our DFT code", "known_error": "In our tests on eleven compounds of Cr to Ni, VASP's U, which acts on other orbitals than our DFT code's, gave the d states 1 to 9 points more of the valence edge, in one made the lowest empty state another band's, and moved the d states' centre up by up to 0.4 eV and the anion's p down by up to 0.6 in the five where those were compared, while another choice of orbitals often changes a share by 10 to 60% of itself."}, "notes": ["Our DFT code projects the states on free atoms' orbitals, made orthogonal by Löwdin's method, and our own script averages over energy, so counts and shares are approximate.", "A shell's centre is the mean energy of the middle 80% of its filled states, over all its element's atoms, and its marks are the means around their 10% and 90% points. Its count includes its share of the bonds, so a formally empty shell has one too.", "What a shell has below the lowest energy that is counted, as in the 2s bands of N, O and F, is left out, so its count can be short.", "Energies are from the valence-band top, and states are counted down to −12 eV. A shell may have gaps between its marks, so its centre is a mean and needn't be a level. Weight in a distant band can pull a mark far out, and the centre too.", "The U lowers the filled states of the shell that it acts on and raises the empty ones, so these figures depend on its size.", "The shares of the highest filled and the lowest empty state are means over any states that are degenerate with them. Those within 0.3 eV can differ, since a flatter band nearby can outweigh that state.", "The rest of the states lies in shells that aren't named, such as most elements' outer s, or in no orbital, as between the atoms. Most metals' empty p shells aren't projected on, so their neighbours' counts and shares take in part of that weight.", "The remaining notes are on the crystal's structure and ground state.", "In our tests on oxides, the gap in r²SCAN with a U missed measured ones by 0.5 eV on average, and was about as often too wide as too narrow.", "r²SCAN+U+rVV10 can choose the wrong magnetic order, or give one to a crystal that really has none."], "structure": {"cell": {"a": 3.147, "b": 3.757, "c": 7.758}, "sites": [["Al", "1a", 0, 0, 0], ["Cr", "1d", 0.5, 0.5, 0.2139], ["O", "1b", 0, 0.5, 0.0485], ["O", "1c", 0.5, 0, 0.1502], ["Cl", "1b", 0, 0.5, 0.433], ["Cl", "1c", 0.5, 0, 0.7836]], "relaxed_in": "r²SCAN+U+rVV10 (U = 1 eV on Cr)", "starting_structure": "a calculated one from the Open Quantum Materials Database"}, "values": {"filled_shells": {"Al 3p": {"electrons_per_atom": 0.7, "centre_eV": -4.83, "lower_mark_eV": -6.7, "upper_mark_eV": -2.4}, "Cr 3d": {"electrons_per_atom": 4.2, "centre_eV": -2.64, "lower_mark_eV": -5.8, "upper_mark_eV": -0.8}, "O 2p": {"electrons_per_atom": 5.1, "centre_eV": -4.34, "lower_mark_eV": -6.7, "upper_mark_eV": -2.0}, "Cl 3p": {"electrons_per_atom": 5.4, "centre_eV": -2.91, "lower_mark_eV": -5.0, "upper_mark_eV": -1.6}}, "shares_within_0.3_eV_of_the_valence_band_top_percent": {"Cr 3d": 51, "Cl 3p": 28, "O 2p": 18, "the rest": 2}, "shares_within_0.3_eV_of_the_conduction_band_bottom_percent": {"Cr 3d": 67, "Cl 3p": 15, "O 2p": 11, "the rest": 7}, "shares_of_the_highest_filled_state_percent": {"Cr 3d": 50, "Cl 3p": 27, "O 2p": 21, "the rest": 1}, "shares_of_the_lowest_empty_state_percent": {"Cr 3d": 72, "O 2p": 11, "Cl 3p": 7, "Al 3p": 1, "the rest": 10}}, "ground_state": {"method": "r²SCAN+U+rVV10", "program": "our DFT code", "energy_above_hull_meV_per_atom": 90, "magnetic_order": "antiferromagnetic"}, "run_times": {"this_property": ["Our DFT code, r²SCAN+U+rVV10 single point with density of states (24 atoms, 84 k-points, 525-point k-mesh for the density of states, spin-polarised): 48 s on 16 vCPUs (AMD EPYC)."]}}